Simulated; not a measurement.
{"formula": "K2Li2ZrS4", "space_group": "C2/m", "property": "band gap", "method": {"name": "HSE06, without phonons or spin–orbit coupling, but for the values that name the coupling", "program": "dft", "known_error": "In our tests on 150 semiconductors to which it gave 1 to 4 eV, HSE06 missed the measured gap by 0.3 eV on average, and was up to about 1 eV too narrow in ionic ones."}, "values": {"band_gap_eV": 2.22, "gap_type": "direct", "valence_top_at": "Γ", "conduction_bottom_at": "Γ", "least_direct_gap_eV": 2.22, "band_gap_with_spin_orbit_eV": 2.21}, "structure": {"cell": {"a": 14.379, "b": 3.89, "c": 7.399, "beta": 110.09}, "sites": [["K", "4i", 0.1377, 0, 0.5602], ["Li", "4i", 0.3192, 0, 0.0155], ["Zr", "2a", 0, 0, 0], ["S", "4i", 0.1901, 0, 0.1685], ["S", "4i", 0.4852, 0, 0.2269]], "relaxed_in": "r²SCAN", "starting_structure": "a calculated one from the Alexandria database"}, "ground_state": {"method": "r²SCAN", "program": "dft", "energy_above_hull_meV_per_atom": 0, "band_gap_eV": 1.65, "magnetic_order": "none"}, "notes_on_the_results": {"notes": ["The gap with spin–orbit coupling is HSE06's, less the 0.01 eV that the coupling takes from the gap in r²SCAN on this structure."]}, "run_times": {"this_property": ["HSE06 single point with band energies (9 atoms, 60 k-points, bands at 3 k-points): 9 s on 16 vCPUs (AMD EPYC).", "r²SCAN+SOC single point with band energies (9 atoms, 60 k-points, with a search for the band edges over many further k-points): 7 s on 16 vCPUs (AMD EPYC).", "Together these used 4.3 vCPU-minutes.", "Of these, the runs added for a study of the band edges with spin–orbit coupling (methods run: r²SCAN+SOC) used 1.9 vCPU-minutes.", "A calculation may also rest on runs that weren't added for it."]}}